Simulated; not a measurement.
{"formula": "CaAsP2", "space_group": "P-1", "property": "lattice thermal conductivity", "of": {"temperature_K": 600}, "method": {"name": "the phonons' Boltzmann equation with three-phonon, four-phonon and isotope scattering but none by electrons, and wave-like tunnelling between branches, on forces from r²SCAN", "program": "The DFT code, phono3py 4.13 and FourPhonon 1.3, with our own scripts for the force constants", "known_error": "In our test of r²SCAN near 300 K on 44 crystals that are bonded in three dimensions, it lay typically 13% above single crystals' measured values and 50% above polycrystals', and one in ten was off by a factor of 2. None of those was a metal or a magnet, or held hydrogen."}, "notes": ["As and P are ordered here on sites with like surroundings, over which a real sample may mix them at random. The conductivity is the ordered model's. Scattering by disorder is left out, so the disordered alloy's may be several times lower, above all where it mixes unlike masses.", "The conductivity is a mean over directions, for the perfect lattice as it is at 0 K, whether or not that survives to this temperature.", "The force constants were fitted to the forces in 178 randomly displaced supercells, without the long-range forces of Born charges, which need a gap.", "In r²SCAN the crystal has no gap, or one of under 0.1 eV. Heat that electrons carry, which is most of a good metal's, is left out, and so is their scattering of phonons. In our test, InAs, InSb and black phosphorus, whose calculated gaps are under 0.1 eV, came within 13% of their measured conductivities. Cu, TiC and θ-TaN came within 15% of the lattice's part in published calculations that have that scattering, but W was 4 times as high. Al was about 2 to 3.5 times as high as published even without it. TiN, HfN, TaC and NbC, which were checked for their high values, were 4 to 9 times as high as published lattice parts.", "The strongest bonds set the cubic forces' share, which says little of a loosely held atom.", "The carriers' medians are weighted by the heat that each mode carries, and that of the free path needn't be the product of the other two. These medians follow whichever modes still carry the heat, so more scattering can raise them.", "Branches are counted from the lowest at each wavevector.", "The phonons' mesh has 1,331 wavevectors, and a listed mode's share of the heat is that of all its equivalent wavevectors together. The modes nearest Γ also stand for the longer waves that the mesh misses, so their shares, and those of the lowest frequencies, depend on the mesh.", "Tunnelling between branches is in the conductivity, and is left out of the shares of the heat and of the medians.", "An element's sites are numbered in the order in which the structure lists them.", "The heat capacity and the diffusivity too are the vibrations' alone.", "The supercells' electrons are smeared by 0.2 eV, which weakens any anomaly that comes from the Fermi surface.", "Wavevectors q are in the reciprocal axes of the conventional cell."], "caution": "The crystal's structure or ground state is in some doubt; see the notes after the results.", "values": {"conductivity_W_per_m_K": 2.0, "conductivity_by_axis_W_per_m_K": {"a": 2.4, "b": 1.5, "c": 2.2}, "principal_conductivities_W_per_m_K": [1.4, 2.1, 2.5], "isotopically_pure_conductivity_W_per_m_K": 2.0, "conductivity_in_100_nm_grains_W_per_m_K": 1.6, "conductivity_by_axis_within_one_100_nm_grain_W_per_m_K": {"a": 1.9, "b": 1.2, "c": 1.9}, "frequency_below_which_heat_is_carried_in_100_nm_grains_cm-1": {"50%": 65, "90%": 149}, "percent_of_heat_by_the_lowest_three_branches_in_100_nm_grains": 72, "lattice_thermal_diffusivity_mm2_per_s": 1.1, "isochoric_heat_capacity_MJ_per_m3_K": 1.89, "heat_carriers": {"median_free_path_nm": 14, "median_speed_km_per_s": 3.0, "median_lifetime_ps": 4.3, "percent_of_heat_capacity_that_carries_half_the_heat": 0.93}, "frequency_below_which_heat_is_carried_cm-1": {"50%": 56, "90%": 137}, "percent_of_heat_by_frequency_cm-1": {"0 to 20": 10, "20 to 40": 24, "40 to 60": 19, "60 to 80": 17, "80 to 100": 10, "100 to 120": 6, "120 to 140": 4, "140 to 160": 3, "160 to 180": 1, "180 to 200": 1, "over 200": 5}, "percent_of_heat_by_branch": {"1": 26, "2": 29, "3": 22, "4": 5, "5": 5, "6": 1, "7 to 24": 12}, "modes_that_carry_the_most_heat": [{"branch": 3, "at": "q = (1/11, 0, 0)", "equivalent_wavevectors": 2, "frequency_cm-1": 35, "speed_km_per_s": 6.2, "lifetime_ps": 17, "percent_of_heat": 2.3}, {"branch": 1, "at": "q = (0, 1/11, 1/11)", "equivalent_wavevectors": 2, "frequency_cm-1": 19, "speed_km_per_s": 4.3, "lifetime_ps": 34, "percent_of_heat": 2.2}, {"branch": 1, "at": "q = (1/11, 0, 0)", "equivalent_wavevectors": 2, "frequency_cm-1": 17, "speed_km_per_s": 3.2, "lifetime_ps": 60, "percent_of_heat": 2.2}, {"branch": 2, "at": "q = (0, 0, 1/11)", "equivalent_wavevectors": 2, "frequency_cm-1": 19, "speed_km_per_s": 3.6, "lifetime_ps": 40, "percent_of_heat": 1.9}, {"branch": 2, "at": "q = (0, 1/11, 1/11)", "equivalent_wavevectors": 2, "frequency_cm-1": 24, "speed_km_per_s": 3.5, "lifetime_ps": 38, "percent_of_heat": 1.6}, {"branch": 3, "at": "q = (0, 1/11, 0)", "equivalent_wavevectors": 2, "frequency_cm-1": 31, "speed_km_per_s": 5.5, "lifetime_ps": 15, "percent_of_heat": 1.6}, {"branch": 2, "at": "q = (1/11, 0, 0)", "equivalent_wavevectors": 2, "frequency_cm-1": 19, "speed_km_per_s": 3.6, "lifetime_ps": 34, "percent_of_heat": 1.6}, {"branch": 2, "at": "q = (1/11, 1/11, 0)", "equivalent_wavevectors": 2, "frequency_cm-1": 26, "speed_km_per_s": 3.5, "lifetime_ps": 31, "percent_of_heat": 1.3}], "heat_capacity_weighted_anharmonic_linewidth_percent_of_frequency": 3.2, "cubic_forces_at_classical_thermal_displacements_percent_of_harmonic": 25, "four_phonon_percent_of_heat_carrying_phonons_scattering": 12, "tunnelling_percent_of_conductivity": 8}, "structure": {"cell": {"a": 5.667, "b": 5.746, "c": 5.797, "alpha": 69.44, "beta": 79.84, "gamma": 75.61}, "sites": [["Ca", "2i", 0.1826, 0.1389, 0.1477], ["As", "2i", 0.3597, 0.6883, 0.8885], ["P", "2i", 0.0972, 0.302, 0.5975], ["P", "2i", 0.4883, 0.3042, 0.513]], "relaxed_in": "r²SCAN", "starting_structure": "a calculated one, made by putting other elements into a structure from the Materials Project or the Crystallography Open Database and relaxing it with the learned potential PET-OMat"}, "ground_state": {"method": "r²SCAN", "program": "dft", "energy_above_hull_meV_per_atom": 9, "magnetic_order": "none"}, "notes_on_the_results": {"notes": ["The direction of the lowest principal value lies 11° from the normal to a and c.", "The conductivity would be 14% higher without four-phonon scattering, and 1% lower in the relaxation-time approximation.", "Our own correction for the longest sound waves, which phono3py's mesh samples poorly, gives 11% of the conductivity.", "The grains' walls are taken to scatter every phonon. The conductivity in grains includes 0.15 W/(m K) of tunnelling, which was calculated again with the walls' scattering added to the modes' widths. The values by axis within one grain include tunnelling.", "Tunnelling isn't calculated again for the mean values without four-phonon scattering and with one isotope of each element, but is held at 0.15 W/(m K).", "By the fitted force constants, the lowest optical mode at Γ is 78 cm⁻¹, with 39% of its kinetic energy on P (27% on P1 and 12% on P2), 32% on As and 30% on Ca; and the lowest mode of the waves that double the cell, at q = (0, 1/2, 0), is 48 cm⁻¹, moving the atoms mostly along c, with 64% of its kinetic energy on As and 34% on P (24% on P2). A mode can be low because its atoms are heavy, so these shares needn't show which atom is held most loosely.", "A separate calculation of its harmonic spectrum, by frozen waves, found no imaginary mode at its own wavevectors.", "The remaining notes are on the crystal's structure and ground state.", "The ground state's bands, in r²SCAN, touch or overlap only slightly, and that functional can close a real gap."]}, "run_times": {"this_property": ["Drawing of randomly displaced supercells: 2 s on 4 vCPUs (AMD EPYC).", "r²SCAN single point, 182 runs: from 7 s (24 atoms, 40 k-points) to 29 s (40 atoms, 48 k-points) on 16 vCPUs (AMD EPYC), summing to 49 min.", "phono3py and FourPhonon, phonon Boltzmann transport with three-phonon scattering and randomly sampled four-phonon processes, after a fit of force constants to given forces (8 atoms, 1,331 three-phonon q-points): 11 min on 16 vCPUs (AMD EPYC).", "Together these used 16 vCPU-hours."]}}